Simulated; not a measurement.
{"formula": "CsRbGa2Cl8", "space_group": "R-3", "property": "spin–orbit splittings at the band edges", "method": {"name": "r²SCAN with spin–orbit coupling", "program": "dft", "known_error": "In our tests on 11 semiconductors with no atom heavier than tellurium, r²SCAN's split-off energies were typically 5% under the measured ones (in Carrier and Wei, arXiv:cond-mat/0403409), while its gaps are usually too narrow, and its spin splittings have had only one test against measurement (Sakano et al., arXiv:1205.3005)."}, "notes": ["The bands, and so the gap, were made self-consistent with spin–orbit coupling, with no atom moved.", "The crystal has an inversion, which with time reversal keeps every level twofold, so no band's spins are split.", "The remaining notes are on the crystal's structure and ground state.", "The gap of a halide in r²SCAN+rVV10 is typically 25 to 35% too narrow, by our tests."], "values": {"r²SCAN_gap_without_the_coupling_eV": 5.36, "r²SCAN_gap_with_the_coupling_eV": 5.34, "valence_top_at": "Γ", "conduction_bottom_at": "Γ", "valence_spin_splitting_meV": 0, "valence_spin_splitting_coefficient_α_eV_Å": 0, "conduction_spin_splitting_meV": 0, "conduction_spin_splitting_coefficient_α_eV_Å": 0}, "structure": {"cell": {"a": 6.777, "c": 28.083}, "sites": [["Cs", "3a", 0, 0, 0], ["Rb", "3b", 0, 0, 0.5], ["Ga", "6c", 0, 0, 0.2577], ["Cl", "6c", 0, 0, 0.3354], ["Cl", "18f", 0.0002, 0.4085, 0.4356]], "relaxed_in": "r²SCAN+rVV10", "starting_structure": "a calculated one from the Alexandria database"}, "ground_state": {"method": "r²SCAN+rVV10", "program": "dft", "energy_above_hull_meV_per_atom": 8, "magnetic_order": "none"}, "notes_on_the_results": {"notes": ["Without the coupling, neither edge is a threefold level that lies clear of the other bands, so no split-off energy is given."]}, "run_times": {"this_property": ["r²SCAN single point, 2 runs (12 atoms): 4 s (32 k-points) and 7 s (108 k-points) on 4 vCPUs (AMD EPYC).", "r²SCAN single point with band energies (12 atoms, 32 k-points, bands at 50 k-points): 18 s on 16 vCPUs (Intel Xeon).", "r²SCAN single point with band energies (12 atoms, 32 k-points, bands at 3 k-points): 4 s on 4 vCPUs (AMD EPYC).", "r²SCAN+SOC single point with band energies (12 atoms, 32 k-points, with a search for the band edges over many further k-points): 4 s on 16 vCPUs (AMD EPYC).", "Together these used 6.9 vCPU-minutes."]}}